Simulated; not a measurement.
{"formula": "RuAl", "space_group": "Pm-3m", "property": "core-level shift in X-ray photoemission", "of": {"line": "Ru 3d", "reference": "ruthenium, in space group 194"}, "method": {"name": "r²SCAN without spin–orbit coupling, with a core electron lifted to the Fermi level on one atom in a supercell of 32 atoms, and the valence electrons relaxed (ΔSCF). Our own script subtracts the reference crystal's result", "program": "VASP 6.6.1", "known_error": "In our tests on 43 lines of metals it missed the measured shifts by 0.3 eV on average, and Pd's and Pt's in intermetallics were about 0.6 too high."}, "notes": ["A positive shift is a higher binding energy than the reference's. The initial-state part is from the level's depth in the ground state, and the screening part is positive where the hole is screened less well than in the reference. Satellites, vibrations and surfaces are left out.", "The level's depth is from the crystal's own cell, and the screening part from two runs of the supercell with the same settings, with the hole and without. There the hole's atom is a species of its own, and the others may have softer PAW files.", "The reference was calculated at its measured structure."], "values": {"binding_energy_from_the_fermi_level_eV": 278.81, "binding_energy_shift_eV": -1.19, "initial_state_part_eV": -1.36, "screening_part_eV": 0.16, "counted_from": "the Fermi level", "reference_counted_from": "the Fermi level"}, "structure": {"cell": {"a": 2.982}, "sites": [["Ru", "1a", 0, 0, 0], ["Al", "1b", 0.5, 0.5, 0.5]], "relaxed_in": "r²SCAN", "starting_structure": "a measured one from the Crystallography Open Database"}, "ground_state": {"method": "r²SCAN", "program": "our DFT code", "energy_above_hull_meV_per_atom": 0, "magnetic_order": "none"}, "run_times": {"this_property": ["VASP, r²SCAN ground state with its core levels, 2 runs (2 atoms): 19 s (8,788 k-points) and 35 s (9,216 k-points) on 16 vCPUs.", "VASP, r²SCAN ΔSCF core-level binding energy from a ground state and a core-hole run, 2 runs (4×4×4 k-mesh): 3.5 min (32 atoms) and 7.2 min (36 atoms) on 16 vCPUs (AMD EPYC).", "Together these used 3.1 vCPU-hours.", "Its runs, timed or not, include those on its reference."]}}